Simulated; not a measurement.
{"formula": "Sc8SiTe4Se3", "space_group": "R-3m", "property": "plasma frequency and Fermi velocity", "method": {"name": "r²SCAN", "program": "The DFT code and BoltzTraP2 26.3.1", "known_error": "In our tests on 28 metals, its plasma frequencies missed the measured ones by 13% in the median and were mostly too high, most of all in the magnets Fe and FeSn, at 1.7 and 2.6 times the measured."}, "notes": ["BoltzTraP2 interpolated the bands from 1156 irreducible k-points. The sums over the Fermi surface are at 300 K, without spin–orbit coupling. The plasma frequency is Drude's, unscreened. All electrons are taken to have one mean free path λ, which isn't calculated. Correlations that make electrons heavier are left out."], "structure": {"cell": {"a": 7.976, "c": 19.952}, "sites": [["Sc", "6c", 0, 0, 0.2614], ["Sc", "18h", 0.1603, 0.8397, 0.071], ["Si", "3a", 0, 0, 0], ["Te", "3b", 0, 0, 0.5], ["Te", "9d", 0.5, 0, 0.5], ["Se", "9e", 0.5, 0, 0]], "relaxed_in": "r²SCAN", "starting_structure": "a calculated one from the Alexandria database"}, "values": {"plasma_frequency_eV": 2.93, "rms_fermi_velocity_1e5_m_per_s": 3.92, "resistivity_times_mean_free_path_1e-16_ohm_m2": 24.0, "lowest_plasma_frequency_eV": 2.13, "highest_plasma_frequency_eV": 3.25, "resistivity_times_mean_free_path_along_best_axis_1e-16_ohm_m2": 19.6, "resistivity_times_mean_free_path_along_worst_axis_1e-16_ohm_m2": 43.2}, "ground_state": {"method": "r²SCAN", "program": "dft", "energy_above_hull_meV_per_atom": 21, "magnetic_order": "none"}, "notes_on_the_results": {"notes": ["The plasma frequency is 3.25 eV in the ab plane and 2.13 along c, with a root mean square of 2.93. On their own k-mesh, these sums have 0.49 states per eV and atom at the Fermi level.", "The resistivity times λ is 19.6 × 10⁻¹⁶ Ω m² in the ab plane and 43.2 along c, with a harmonic mean of 24.0."]}, "run_times": {"this_property": ["r²SCAN single point with band energies, 9 runs (16 atoms, 5×5×5 k-mesh): from 10 s (bands at 32 k-points) to 1.8 min (bands at 1,156 k-points) on 16 vCPUs (AMD EPYC), summing to 6.2 min.", "BoltzTraP2, band interpolation and Boltzmann transport, 5 runs (16 atoms, 8 bands): from 2 s (80 irreducible k-points) to 8 s (1,156 irreducible k-points) on 4 vCPUs (Intel Xeon), summing to 18 s.", "Together these used 1.7 vCPU-hours."]}}